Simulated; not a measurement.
{"property": "formation energy and charge levels of a defect in a 2D semiconductor or insulator", "host": "monolayer SnO (litharge type)", "formula": "SnO", "defect": "Cl on a site of O beside a vacancy on a site of O in the same plane of atoms", "symbol": "Cl_O–v_O", "series": ["Atoms on a site of O, beside a vacancy on a site of O in the same plane of atoms, in monolayer SnO, with what is put in changing", "Monolayers with Cl on the site of an anion beside a vacancy on the site of an anion in the same plane of atoms, with the host changing"], "method": "Plane-wave PAW DFT in our DFT code, on a free-standing monolayer that repeats only in its plane, with no symmetry and no vibrations. r²SCAN+rVV10 made 95 rough relaxations in a cell of 64 sites at one k-point, from different sites, remade bonds, random moves and net spins, and from the lowest neutral shapes among 120 relaxations in a learned potential. The search had no starts from the learned potential PET-MAD. In 3,051 other cases its starts gave a neutral form over 0.1 eV (4% of a typical gap) below the other first starts' in 1.0%, and such a form of another defect in 2.4%. That test covered only neutral states. r²SCAN+rVV10 relaxed the lowest few at each charge in the main cell of 100 sites at Γ, and HSE06, which has no dispersion here, relaxed the lowest few of those, and each charge's shape at the next. r²SCAN+rVV10 also tried HSE06's lowest. rev-vdW-DF2 relaxed only r²SCAN+rVV10's lowest, or failing that HSE06's. Each of these three functionals has its own lattice, which is held. Forces were brought under 0.025 eV/Å. The charges from −2 to +2 were tried. The screened hybrid is a single point on HSE06's structure. It is r²SCAN with a share of exact exchange that follows the sheet's calculated screening, from 21% at short range to 100% at long range. Spin–orbit coupling is only in the values that name it, which are single points with any moment along the normal. Each listed charge's lowest state in the main cell was tested by our DFT code's search for lower electronic states. A charged cell is corrected to a lone defect by our own form of the dielectric-slab correction (after Komsa and others, Phys. Rev. X 4, 031044), with r²SCAN+rVV10's static polarisabilities and the far atoms' potentials. The large cell has 196 sites.", "lab_check_and_known_error": "This kind missed its lab check for levels, sites and ionisation energies, and passed it for the type of doping. The levels were measured by tunnelling in Mo and W dichalcogenides on substrates, while these sheets are free, and are themselves uncertain by 0.1 to 0.35 eV. With spin–orbit shifts added, HSE06's one-electron levels missed 21 measured depths by 0.30 eV on average (14% of the gap, against a mark of 10%), mostly by being shallower, and ordered 87% of clearly different pairs rightly. Its charge transition levels missed 12 by 0.29 eV (15%), the screened hybrid's by 0.27 (14%), and both ordered only 55% rightly. HSE06 had the measured type of doping in 24 of 26 cases, and the site, shape or spin in 10 of 14, some of them measured on thicker crystals, and two hosts' ionisation energies missed by 3% on average. Before doubtful measurements were set aside those were 25 of 29, 10 of 15 and, for three hosts, 6%. No formation energy was checked against a measurement. In r²SCAN+rVV10, and mostly in Mo and W dichalcogenides, a cell about twice as large moved formation energies and levels by 0.02 eV on average (under 1% of the mean energy or gap), though a shallow carrier's can move by 0.2. In that functional VASP repeated 49 formation energies to 0.02 eV on average (0.7% of their mean size), and 99 levels to under 0.01 eV (0.3% of the gap). In 59 cases from across this kind, a search with three times the starts found an HSE06 state that was over 0.1 eV lower (4% of a typical gap) at 10 of 195 charges, by up to 0.85 eV, though at none in a Mo or W dichalcogenide.", "definitions": "A defect counts as named while its guests stay near their sites and no other atom leaves its own by most of a bond. Other defects of the same atoms, such as swaps, weren't searched in full. Charge transition levels are thermodynamic, between the lowest shapes and spins found at each charge, and include the weakly screened energy of charging a sheet in vacuum. Of the band gaps, only the screened hybrid's and G₀W₀'s have that energy too, so a level just beyond another method's edge (a negative depth) can be inside a free sheet's gap. The screened hybrid's depths can be a few tenths of an eV too large, as its gap is mostly wider than G₀W₀'s and lacks spin–orbit coupling. A substrate or a dielectric would narrow the gap, and make donors and acceptors shallower. A carrier spreads over the cell if its mean weight on the outer half of the atoms is over 60% of that on all. A charge that is only such a carrier isn't counted, and a method that doesn't hold a charge has no value for its levels. A defect that is positive at mid-gap acts as a donor, and one that is negative as an acceptor, while a neutral one may still be a deep trap. There two charges are given where a level lies within 0.1 eV, and a neutral defect's spread carrier counts as given up. The screening length is 2π times the in-plane polarisability. One-electron levels are Kohn–Sham eigenvalues above that method's valence band, aligned by the far atoms with no charge correction. They're among the ten bands on either side of the last filled one, less those that spread over the cell. Without spin or spin–orbit coupling each holds two electrons. HSE06's solid reservoirs have r²SCAN+rVV10's cells, which are scaled to its own minimum unless they hold layers, chains or molecules. In a limit that is rich in one of the host's elements, the monolayer sets the other's, and no further compound is considered. A method in which the monolayer is unstable against its elements has no such limits. Heights count from the bent sheet, and nearest atoms are in Å from the defect's middle, with z along the normal. Moments are Hirshfeld's. A small v is a vacancy.", "notes": ["The defects' structures include a slight distortion of the whole sheet.", "In HSE06 and r²SCAN+rVV10 neutral Cl_O–v_O is metastable, since the same atoms are lower as another defect, which is described at the end. No barrier between them was calculated, and no other neutral value is of that form.", "Cl_O–v_O(0) is counted, in r²SCAN+rVV10 and the runs that start from it, with another shape. There: One Sn lies 0.76 Å outwards and 1.10 Å sideways from a site of Sn, with 1 O at 2.19 Å, 1 Cl at 2.54 Å and 2 Sn at 3.03 and 3.32 Å. From it, that site's other neighbours are 1 O at 3.94 Å. One Cl lies 0.64 Å beyond the sheet's outer plane of atoms, bridging two atoms, with 2 Sn at 2.54 and 2.88 Å. A site of O is empty, and around it O–Sn is 2.09 (×2), 2.14, 2.16 and 2.33 Å, against 2.21 Å in the perfect sheet. A site of O is empty, and around it O–Sn is 2.16 (×2), 2.19, 2.29 and 2.37 Å, against 2.21 Å in the perfect sheet. The sheet bends by 0.2 Å across the cell.", "Cl_O–v_O(-2) fits the model of its charge poorly, so its correction is less sure.", "At the charge +2 the atoms ended in HSE06 as another defect than when neutral, or didn't settle, so the levels and the stable charges leave it out.", "At the charge +1 the atoms ended as another defect than HSE06's, or didn't settle, in r²SCAN+rVV10 in the large cell, so those values are left out.", "At the charge -1 the atoms ended as another defect than HSE06's, or didn't settle, in r²SCAN+rVV10 in the large cell, so those values are left out.", "The charge -3 wasn't tried, and may be stable too.", "In HSE06 and the screened hybrid the charge -2 is stable over less than 0.15 eV, which is within the method's error."], "host_values": {"lattice_constants_Å": {"HSE06": [3.778], "r²SCAN+rVV10": [3.755], "rev-vdW-DF2": [3.815]}, "bonds_in_HSE06_Å": {"Sn–O": [2.22]}, "band_gap_eV": {"HSE06": 3.99, "screened hybrid": 5.62, "r²SCAN+rVV10": 3.42, "rev-vdW-DF2": 3.05, "r²SCAN+rVV10 with spin–orbit coupling": 3.41, "G₀W₀ from r²SCAN, on HSE06's structure": 5.5}, "valence_band_from_the_vacuum_eV": {"HSE06": -6.1, "screened hybrid": -7.05, "r²SCAN+rVV10": -5.85, "rev-vdW-DF2": -5.58, "r²SCAN+rVV10 with spin–orbit coupling": -5.86}, "static_screening_length_in_r²SCAN+rVV10_Å": 35.6, "carriers_trapped_by_the_perfect_sheet": {"about": "In the same cells and methods, the sheet with no defect was searched for a pair of holes or of electrons that traps itself, from joined atoms and broken bonds, and in HSE06 for a single carrier, from a few distortions. A positive depth means that they are lower trapped than in the band, and a negative one that the state is metastable. No barrier to trapping was calculated, and none of this was checked against a measurement.", "states": [{"carriers": "an electron", "structure_in_HSE06": "Of the host's atoms, these have drawn apart: O–Sn from 2.22 to 3.40 Å (×2). The sheet bends by 0.2 Å across the cell. The largest moment is 0.62 μB, on Sn.", "transition": "(0/-1)", "below_the_conduction_band_eV": {"HSE06": 0.28, "screened hybrid": 0.99}}, {"carriers": "two electrons", "structure_in_HSE06": "Of the host's atoms, these have drawn together: Sn–Sn from 3.78 to 2.96 Å. Of the host's atoms, these have drawn apart: O–Sn from 2.22 to 3.37 Å (×2) and O–Sn from 2.22 to 3.41 Å (×2). The sheet bends by 0.2 Å across the cell.", "transition": "(0/-2)", "below_the_conduction_band_eV": {"HSE06": 0.14, "screened hybrid": 0.84, "r²SCAN+rVV10": -0.21}}, {"carriers": "a hole", "structure_in_HSE06": "No bond is made or broken. The largest moment is 0.52 μB, on Sn.", "transition": "(+1/0)", "above_the_valence_band_eV": {"HSE06": 0.01, "screened hybrid": 0.78}}, {"carriers": "two holes", "structure_in_HSE06": "One O lies 0.25 Å from the sheet's middle plane, with 1 O at 1.45 Å and 2 Sn at 2.18 and 2.20 Å. A site of O is empty, and around it Sn–Sn is 3.74, 3.85, 3.89, 4.02, 4.16 and 4.33 Å, against 3.54 and 3.78 Å in the perfect sheet. Of the host's atoms, these have drawn apart: O–Sn from 2.22 to 2.68 Å and O–Sn from 2.22 to 2.90 Å. The sheet bends by 0.3 Å across the cell.", "transition": "(+2/0)", "above_the_valence_band_eV": {"HSE06": -1.02, "screened hybrid": -0.39, "r²SCAN+rVV10": -1.55}}]}, "formation_energy_eV_per_formula_unit": {"HSE06": -2.35, "r²SCAN+rVV10": -2.63, "rev-vdW-DF2": -2.62}}, "formation_energy_when_neutral_eV": {"caution": "Some of these results are doubtful; see the notes after them.", "from Cl₂ gas and O₂ gas": {"HSE06": 6.42, "r²SCAN+rVV10": 6.92, "rev-vdW-DF2": 6.48, "r²SCAN+rVV10 in the large cell": 6.93}, "on the two limits": "They are lower bounds, since a guest's own compounds with the host's elements may form first, which can raise them by several eV.", "Sn-rich, with Cl from Cl₂ gas": {"HSE06": 1.72, "r²SCAN+rVV10": 1.66, "rev-vdW-DF2": 1.23}, "O-rich, with Cl from Cl₂ gas": {"HSE06": 6.42, "r²SCAN+rVV10": 6.92, "rev-vdW-DF2": 6.48}, "notes_on_the_results": {"caution": ["At the charge 0, r²SCAN+rVV10 has another shape or spin than HSE06, and rev-vdW-DF2 starts from that. At the charge 0 the same atoms were 0.4 eV lower as another defect, in HSE06, which isn't counted."]}}, "energy_to_part_it_into_its_two_neutral_defects_eV": {"HSE06": 0.38, "r²SCAN+rVV10": 0.43, "rev-vdW-DF2": 0.34}, "charge_with_the_Fermi_level_at_mid_gap": {"HSE06": "+1", "screened hybrid": "+1 or 0", "r²SCAN+rVV10": "+1 or 0", "rev-vdW-DF2": "+1"}, "charges_stable_within_the_gap": {"HSE06": [1, 0, -1, -2], "screened hybrid": [1, 0, -1, -2]}, "charge_transition_levels": [{"transition": "(+1/0)", "caution": "Some of these results are doubtful; see the notes after them.", "from_the_vacuum_eV": {"HSE06": -3.92, "screened hybrid": -4.23, "r²SCAN+rVV10": -4.05, "rev-vdW-DF2": -3.88, "r²SCAN+rVV10 with spin–orbit coupling": -4.07}, "above_the_valence_band_eV": {"HSE06": 2.18, "screened hybrid": 2.82, "r²SCAN+rVV10": 1.8, "rev-vdW-DF2": 1.7, "r²SCAN+rVV10 with spin–orbit coupling": 1.79}, "below_the_conduction_band_eV": {"HSE06": 1.81, "screened hybrid": 2.8, "r²SCAN+rVV10": 1.61, "rev-vdW-DF2": 1.35, "r²SCAN+rVV10 with spin–orbit coupling": 1.61}, "notes_on_the_results": {"caution": ["At the charge 0, r²SCAN+rVV10 has another shape or spin than HSE06, and rev-vdW-DF2 starts from that. At the charge +1 the same atoms were 0.4 eV lower as another defect, in r²SCAN+rVV10, which isn't counted. At the charge 0 the same atoms were 0.4 eV lower as another defect, in HSE06, which isn't counted."]}}, {"transition": "(0/-1)", "caution": "Some of these results are doubtful; see the notes after them.", "from_the_vacuum_eV": {"HSE06": -3.67, "screened hybrid": -3.71, "r²SCAN+rVV10": -3.64, "rev-vdW-DF2": -3.53, "r²SCAN+rVV10 with spin–orbit coupling": -3.67}, "above_the_valence_band_eV": {"HSE06": 2.43, "screened hybrid": 3.35, "r²SCAN+rVV10": 2.21, "rev-vdW-DF2": 2.06, "r²SCAN+rVV10 with spin–orbit coupling": 2.19}, "below_the_conduction_band_eV": {"HSE06": 1.56, "screened hybrid": 2.27, "r²SCAN+rVV10": 1.2, "rev-vdW-DF2": 0.99, "r²SCAN+rVV10 with spin–orbit coupling": 1.22}, "notes_on_the_results": {"caution": ["At the charge 0, r²SCAN+rVV10 has another shape or spin than HSE06, and rev-vdW-DF2 starts from that. At the charge 0 the same atoms were 0.4 eV lower as another defect, in HSE06, which isn't counted. At the charge -1 the same atoms were 1.0 eV lower as another defect, in r²SCAN+rVV10's rough search, which isn't counted."]}}, {"transition": "(-1/-2)", "caution": "Some of these results are doubtful; see the notes after them.", "from_the_vacuum_eV": {"HSE06": -2.45, "screened hybrid": -2.59, "r²SCAN+rVV10": -2.55, "rev-vdW-DF2": -2.4, "r²SCAN+rVV10 with spin–orbit coupling": -2.57}, "above_the_valence_band_eV": {"HSE06": 3.65, "screened hybrid": 4.46, "r²SCAN+rVV10": 3.3, "rev-vdW-DF2": 3.18, "r²SCAN+rVV10 with spin–orbit coupling": 3.29}, "below_the_conduction_band_eV": {"HSE06": 0.34, "screened hybrid": 1.16, "r²SCAN+rVV10": 0.11, "rev-vdW-DF2": -0.14, "r²SCAN+rVV10 with spin–orbit coupling": 0.12}, "notes_on_the_results": {"caution": ["In HSE06 and the screened hybrid the perfect sheet's own level for trapped electrons is deeper than this one or within 0.2 eV of it, so in this step the defect holds them little better, if at all. At the charge -1 the same atoms were 1.0 eV lower as another defect, in r²SCAN+rVV10's rough search, which isn't counted. At the charge -2 the same atoms were 0.6 eV lower as another defect, in r²SCAN+rVV10's rough search, though against the neutral state the counted one then gained most of that in the main cell."]}}], "agreement_of_the_methods": "HSE06, r²SCAN+rVV10 and rev-vdW-DF2 agree on the sign of the formation energy from the elements, and span 0.50 eV, or 7% of the largest. HSE06, screened hybrid, r²SCAN+rVV10 and rev-vdW-DF2 agree on its charge at mid-gap, though a level lies close to there. From the vacuum, the 4 functionals' (+1/0) levels span 0.35 eV, or 9% of HSE06's gap. From the vacuum, the 4 functionals' (0/-1) levels span 0.18 eV, or 5% of HSE06's gap. From the vacuum, the 4 functionals' (-1/-2) levels span 0.19 eV, or 5% of HSE06's gap.", "states": [{"charge": 1, "method": "HSE06", "net_spin_μB": 0, "structure": "One Sn lies 0.72 Å outwards and 0.91 Å sideways from a site of Sn, with 1 O at 2.23 Å, 1 Cl at 2.56 Å and 2 Sn at 3.14 and 3.26 Å. From it, that site's other neighbours are 1 O at 3.84 Å. One Cl lies 0.96 Å beyond the sheet's outer plane of atoms, leaning from its nearest atom, with 1 Sn at 2.56 Å. A site of O is empty, and around it Sn–Sn is 3.67 (×2) and 4.03 Å, against 3.54 and 3.78 Å in the perfect sheet. A site of O is empty, and around it Sn–Sn is 3.28, 3.57 and 3.87 Å, against 3.54 and 3.78 Å in the perfect sheet. Of the host's atoms, these have drawn apart: O–Sn from 2.22 to 2.77 Å. The sheet bends by 0.4 Å across the cell.", "Bader_charges_e": ["Sn +0.71", "Cl -0.70"], "one_electron_levels_in_the_gap_eV": {"HSE06": ["1.32: filled, 82% on Sn, 15% on O", "3.08: empty, 74% on Sn, 24% on O", "3.36: empty, 72% on Sn, 22% on O, 6% on Cl", "3.54: empty, 70% on Sn, 27% on O", "3.85: empty, 72% on Sn, 27% on O", "3.90: empty, 70% on Sn, 28% on O"], "r²SCAN+rVV10 with spin–orbit coupling": ["1.07 (×2): filled", "2.44 (×2): empty", "2.72 (×2): empty", "2.94 (×2): empty", "3.26 (×2): empty", "3.32 (×2): empty"]}, "charge_correction_eV": 0.73, "nearest_atoms": ["Sn 1.11 -0.38 -2.00", "Cl -0.85 1.25 -2.27", "Sn -1.00 -1.14 0.20", "O 2.29 0.26 -0.22", "O 2.10 -3.06 -0.06", "Sn 2.42 -1.38 1.18", "O -2.85 -1.15 -0.77", "Sn -1.52 2.35 1.17", "Sn 0.54 -3.53 -1.43", "O -1.22 -3.27 -0.17", "O -3.27 2.07 -0.26", "O 0.42 2.54 0.41", "Sn -3.62 0.54 -1.75", "Sn 0.52 4.09 -1.01"], "next_states_found": [{"higher_by_eV": {"HSE06": 0.02}, "net_spin_μB": 0, "structure": "One Sn lies 0.65 Å outwards and 0.90 Å sideways from a site of Sn, with 1 O at 2.18 Å, 1 Cl at 2.63 Å and 2 Sn at 3.16 and 3.26 Å. From it, that site's other neighbours are 1 O at 3.90 Å. One Cl lies 0.52 Å beyond the sheet's outer plane of atoms, leaning from its nearest atom, with 1 Sn at 2.63 Å. A site of O is empty, and around it Sn–Sn is 3.56, 3.76 and 3.95 Å, against 3.54 and 3.78 Å in the perfect sheet. A site of O is empty, and around it Sn–Sn is 3.28, 3.61 and 3.89 Å, against 3.54 and 3.78 Å in the perfect sheet. The sheet bends by 0.5 Å across the cell."}]}, {"charge": 0, "method": "HSE06", "net_spin_μB": 1, "structure": "One Sn lies 0.99 Å outwards and 1.20 Å sideways from a site of Sn, with 1 O at 2.19 Å, 1 Cl at 2.76 Å and 2 Sn at 2.98 and 3.13 Å. From it, that site's other neighbours are 1 O at 3.54 Å. One Sn lies 0.63 Å outwards and 1.30 Å sideways from a site of Sn, with 1 O at 2.14 Å and 2 Sn at 2.98 and 3.03 Å. From it, that site's other neighbours are 2 O at 3.68 and 3.83 Å. One O lies 0.33 Å along the normal and 0.83 Å sideways from a site of O, with 3 Sn at 2.07, 2.14 and 2.26 Å. From it, that site's other neighbours are 1 Sn at 2.90 Å. One Cl lies 0.40 Å beyond the sheet's outer plane of atoms, in a hollow, with 3 Sn at 2.76, 2.80 and 2.87 Å. A site of O is empty, and around it Sn–Sn is 3.80, 3.83 and 3.88 Å, against 3.54 and 3.78 Å in the perfect sheet. A site of O is empty, and around it Sn–Sn is 3.68 Å, against 3.78 Å in the perfect sheet. Of the host's atoms, these have drawn apart: O–Sn from 2.22 to 2.74 Å. The sheet bends by 0.3 Å across the cell.", "largest_moments_μB": ["Sn 0.48", "Sn 0.29"], "Bader_charges_e": ["Sn +0.62", "Sn +0.41", "O -1.34", "Cl -0.73"], "one_electron_levels_in_the_gap_eV": {"HSE06": ["1.00: up, filled, 84% on Sn, 15% on O", "1.15: up, filled, 84% on Sn, 13% on O", "3.21: up, empty, 72% on Sn, 22% on O, 5% on Cl", "3.53: up, empty, 73% on Sn, 22% on O, 5% on Cl", "3.64: up, empty, 71% on Sn, 24% on O, 5% on Cl", "3.71: up, empty, 73% on Sn, 26% on O", "3.88: up, empty, 71% on Sn, 28% on O", "1.24: down, filled, 84% on Sn, 14% on O", "2.39: down, empty, 84% on Sn, 13% on O", "3.26: down, empty, 72% on Sn, 22% on O, 6% on Cl", "3.58: down, empty, 73% on Sn, 23% on O", "3.70: down, empty, 71% on Sn, 25% on O", "3.75: down, empty, 73% on Sn, 25% on O"], "r²SCAN+rVV10 with spin–orbit coupling": ["0.10 (×2): filled", "1.07: filled", "1.12: filled", "1.58: filled", "2.51: empty", "2.62: empty", "2.76: empty", "3.09 (×2): empty", "3.17: empty", "3.23: empty", "3.34: empty"]}, "nearest_atoms": ["Sn -1.57 -1.23 2.09", "Sn 1.23 -0.22 1.84", "O 1.76 -1.62 0.32", "Cl -2.07 1.46 1.68", "Sn 0.61 1.66 -0.45", "Sn 0.39 -1.94 -1.20", "Sn -3.16 1.88 -0.86", "Sn 2.23 -3.66 1.19", "O 4.04 -3.40 0.14", "Sn 4.27 -1.69 -1.13", "O -1.39 -1.88 0.01", "O 0.19 3.57 0.31", "O 4.55 0.08 -0.04", "O 0.50 -3.88 -0.36", "Sn -1.34 4.23 1.62", "O 2.53 2.36 -0.45", "O -3.65 -0.10 -0.55", "O -3.14 4.08 0.47", "Sn -1.21 -4.14 0.97"], "next_states_found": [{"higher_by_eV": {"HSE06": 0.0}, "net_spin_μB": 1, "structure": "One Sn lies 0.80 Å outwards and 1.18 Å sideways from a site of Sn, with 1 O at 2.21 Å, 1 Cl at 2.53 Å and 2 Sn at 3.02 and 3.33 Å. From it, that site's other neighbours are 1 O at 4.01 Å. One Cl lies 0.74 Å outwards and 1.38 Å sideways from a site of Sn, with 1 Sn at 2.53 Å. A site of O is empty, and around it Sn–Sn is 3.57, 3.86 and 3.91 Å, against 3.54 and 3.78 Å in the perfect sheet. A site of O is empty, and around it Sn–Sn is 3.32, 3.68 and 3.86 Å, against 3.54 and 3.78 Å in the perfect sheet. The sheet bends by 0.2 Å across the cell."}, {"higher_by_eV": {"HSE06": 0.51}, "net_spin_μB": 1, "structure": "One Sn lies 0.75 Å beyond the sheet's outer plane of atoms, with 1 O at 2.06 Å, 1 Cl at 2.66 Å and 3 Sn at 3.09, 3.25 and 3.33 Å. One O lies 0.86 Å along the normal and 0.65 Å sideways from a site of O, with 3 Sn at 2.06, 2.11 and 2.21 Å. From it, that site's other neighbours are 1 Sn at 3.28 Å. One O lies 0.83 Å along the normal and 0.65 Å sideways from a site of O, with 3 Sn at 2.08, 2.10 and 2.16 Å. From it, that site's other neighbours are 1 Sn at 3.32 Å. One O lies 0.74 Å along the normal and 0.72 Å sideways from a site of O, with 3 Sn at 2.05, 2.09 and 2.15 Å. From it, that site's other neighbours are 1 Sn at 3.24 Å. One Cl lies 0.12 Å inwards and 1.35 Å sideways from a site of Sn, with 2 Sn at 2.66 and 2.74 Å. From it, that site's other neighbours are 1 O at 3.19 Å. A site of O is empty, and around it Sn–Sn is 3.79 (×2) and 3.93 Å, against 3.54 and 3.78 Å in the perfect sheet. A site of O is empty, and around it Sn–Sn is 3.22, 3.32 and 3.63 Å, against 3.54 and 3.78 Å in the perfect sheet. Of the host's atoms, these have drawn apart: O–Sn from 2.22 to 3.03 Å. The sheet bends by 0.2 Å across the cell."}]}, {"charge": -1, "method": "HSE06", "net_spin_μB": 0, "structure": "One Sn lies 0.89 Å outwards and 1.09 Å sideways from a site of Sn, with 1 O at 2.21 Å, 1 Cl at 2.87 Å and 2 Sn at 2.95 and 3.12 Å. From it, that site's other neighbours are 1 O at 3.49 Å. One Sn lies 0.70 Å outwards and 1.09 Å sideways from a site of Sn, with 1 O at 2.25 Å and 2 Sn at 2.95 and 3.01 Å. From it, that site's other neighbours are 2 O at 3.62 and 3.68 Å. One Cl lies 1.61 Å along the normal and 0.97 Å sideways from a site of O, with 3 Sn at 2.77, 2.79 and 2.87 Å. From it, that site's other neighbours are 1 Sn at 3.42 Å. A site of O is empty, and around it Sn–Sn is 3.65 Å, against 3.78 Å in the perfect sheet. The sheet bends by 0.4 Å across the cell.", "Bader_charges_e": ["Sn +0.48", "Sn +0.19", "Cl -0.73"], "one_electron_levels_in_the_gap_eV": {"HSE06": ["1.53: filled, 85% on Sn, 13% on O", "1.71: filled, 85% on Sn, 13% on O", "3.32: empty, 72% on Sn, 23% on O, 5% on Cl", "3.62: empty, 74% on Sn, 22% on O", "3.76: empty, 72% on Sn, 25% on O", "3.87: empty, 73% on Sn, 25% on O"], "r²SCAN+rVV10 with spin–orbit coupling": ["0.19 (×2): filled", "1.41 (×2): filled", "1.50 (×2): filled", "2.71 (×2): empty", "3.06 (×2): empty", "3.21 (×2): empty"]}, "charge_correction_eV": 0.69, "nearest_atoms": ["Sn -1.16 -1.40 1.98", "Sn 1.67 -0.57 1.91", "Cl -1.98 1.34 1.77", "Sn 0.75 1.29 -0.28", "O 2.09 -1.88 0.12", "Sn -2.93 1.65 -0.81", "O -1.10 -2.14 -0.10", "O 0.39 3.31 0.42", "O 4.71 -0.14 -0.01", "Sn 0.64 -2.20 -1.34", "Sn -1.16 4.00 1.69", "O -3.40 -0.34 -0.49", "O 2.68 2.10 -0.42", "O -2.96 3.88 0.51", "Sn -0.97 -4.32 0.92", "Sn 4.39 -1.91 -1.09", "O -4.84 1.85 0.10", "Sn -4.74 -0.54 1.11", "Sn 2.41 -3.83 1.16"], "next_states_found": [{"higher_by_eV": {"HSE06": 0.44}, "net_spin_μB": 0, "structure": "One Sn lies 0.97 Å beyond the sheet's outer plane of atoms, with 1 O at 2.08 Å, 1 Cl at 2.60 Å and 1 Sn at 2.95 Å. One Sn lies 0.60 Å inwards and 0.90 Å sideways from a site of Sn, with 1 O at 2.16 Å and 3 Sn at 2.95, 3.04 and 3.12 Å. From it, that site's other neighbours are 1 O at 3.34 Å. One O lies 1.15 Å along the normal and 0.86 Å sideways from a site of O, with 3 Sn at 2.08, 2.11 and 2.20 Å. One O lies 0.74 Å along the normal and 0.70 Å sideways from a site of O, with 3 Sn at 2.08 (×2) and 2.15 Å. From it, that site's other neighbours are 1 Sn at 3.29 Å. One Cl lies 0.28 Å outwards and 1.29 Å sideways from a site of Sn, with 2 Sn at 2.60 and 2.88 Å. From it, that site's other neighbours are 1 O at 3.20 Å. A site of O is empty, and around it Sn–Sn is 3.86, 4.00 and 4.06 Å, against 3.54 and 3.78 Å in the perfect sheet. A site of O is empty, and around it Sn–Sn is 3.58 Å, against 3.54 Å in the perfect sheet. Of the host's atoms, these have drawn apart: O–Sn from 2.22 to 3.30 Å. The sheet bends by 0.3 Å across the cell."}, {"higher_by_eV": {"HSE06": 0.47}, "net_spin_μB": 0, "structure": "One Sn lies 1.07 Å beyond the sheet's outer plane of atoms, with 1 O at 2.11 Å, 1 Cl at 2.58 Å and 2 Sn at 2.94 and 3.31 Å. One O lies 0.70 Å along the normal and 0.62 Å sideways from a site of O, with 3 Sn at 2.07, 2.09 and 2.11 Å. From it, that site's other neighbours are 1 Sn at 3.13 Å. One Sn lies 0.48 Å along the normal and 0.97 Å sideways from a site of O, with 1 O at 2.16 Å and 3 Sn at 2.94, 3.04 and 3.12 Å. One O lies 1.23 Å along the normal and 0.88 Å sideways from a site of O, with 3 Sn at 2.11 and 2.13 (×2) Å. One O lies 0.65 Å along the normal and 0.63 Å sideways from a site of O, with 3 Sn at 2.06, 2.09 and 2.15 Å. From it, that site's other neighbours are 1 Sn at 3.22 Å. One Cl lies 0.40 Å outwards and 1.26 Å sideways from a site of Sn, with 1 Sn at 2.58 Å. From it, that site's other neighbours are 1 O at 3.21 Å. A site of O is empty, and around it Sn–Sn is 3.86, 3.97 and 4.00 Å, against 3.54 and 3.78 Å in the perfect sheet. A site of Sn is empty, and around it O–O is 3.03 Å, against 2.67 Å in the perfect sheet. Of the host's atoms, these have drawn apart: O–Sn from 2.22 to 2.74 Å and O–Sn from 2.22 to 3.33 Å. The sheet bends by 0.3 Å across the cell."}]}, {"charge": -2, "method": "HSE06", "net_spin_μB": 1, "structure": "One Sn lies 0.76 Å beyond the sheet's outer plane of atoms, with 1 O at 2.16 Å and 2 Sn at 2.91 and 2.95 Å. One O lies 0.68 Å along the normal and 0.76 Å sideways from a site of O, with 3 Sn at 2.09 (×2) and 2.12 Å. From it, that site's other neighbours are 1 Sn at 2.98 Å. One Sn lies 0.55 Å outwards and 1.16 Å sideways from a site of Sn, with 1 O at 2.30 Å and 2 Sn at 2.91 and 3.05 Å. From it, that site's other neighbours are 2 O at 3.48 and 3.70 Å. One Cl lies 1.48 Å along the normal and 0.90 Å sideways from a site of O, with 2 Sn at 2.67 and 2.75 Å. From it, that site's other neighbours are 1 Sn at 3.29 Å. A site of Sn is empty, and around it O–O is 2.92 Å, against 2.67 Å in the perfect sheet. A site of O is empty, and around it Sn–Sn is 4.03 Å, against 3.78 Å in the perfect sheet. Of the host's atoms, these have drawn apart: O–Sn from 2.22 to 3.03 Å and O–Sn from 2.22 to 3.22 Å. The sheet bends by 0.4 Å across the cell.", "largest_moments_μB": ["Sn 0.34", "Sn 0.24", "Sn 0.07", "Sn 0.06"], "Bader_charges_e": ["Sn +0.30", "O -1.35", "Sn +0.20", "Cl -0.73"], "one_electron_levels_in_the_gap_eV": {"HSE06": ["1.37: up, filled, 83% on Sn, 15% on O", "1.47: up, filled, 82% on Sn, 15% on O", "1.86: up, filled, 84% on Sn, 14% on O", "3.45: up, empty, 72% on Sn, 24% on O", "3.71: up, empty, 74% on Sn, 23% on O", "3.81: up, empty, 77% on Sn, 22% on O", "1.58: down, filled, 85% on Sn, 15% on O", "1.76: down, filled, 85% on Sn, 13% on O", "2.65: down, empty, 81% on Sn, 16% on O", "3.50: down, empty, 72% on Sn, 24% on O", "3.73: down, empty, 74% on Sn, 23% on O"], "r²SCAN+rVV10 with spin–orbit coupling": ["0.02: filled", "0.18 (×2): filled", "1.28: filled", "1.37: filled", "1.45: filled", "1.57: filled", "1.69: filled", "2.28: empty", "2.88: empty", "2.92: empty", "3.23: empty", "3.26: empty"]}, "charge_correction_eV": 2.82, "nearest_atoms": ["Sn -0.86 -0.32 1.76", "O -0.68 -5.26 -0.83", "Sn 1.82 0.80 1.71", "Cl -1.72 2.84 1.54", "Sn 0.89 2.75 -0.45", "Sn -0.74 -3.24 1.36", "O -2.43 -3.27 0.12", "Sn -0.71 -6.53 0.83", "Sn -2.71 3.15 -0.92", "Sn 1.26 -4.75 -1.38", "Sn -2.67 -4.75 -1.36", "O -0.88 -0.54 -0.39", "O 2.32 -0.65 0.00", "O 4.79 1.29 -0.04", "O 0.80 -2.95 -0.18", "O 0.61 4.80 0.35", "O 1.41 -6.57 -0.11", "O -2.79 -6.58 -0.09", "Sn 0.83 -1.17 -1.38", "Sn -0.96 5.48 1.61", "O 2.83 3.57 -0.53", "O -2.75 5.42 0.44", "O -3.24 1.15 -0.73", "O -0.68 -8.39 -0.39", "Sn 4.52 -0.51 -1.07", "O -4.59 3.30 0.09", "Sn -4.38 0.84 1.02"], "next_states_found": [{"higher_by_eV": {"HSE06": 0.88}, "net_spin_μB": 3, "structure": "One Sn lies 0.94 Å beyond the sheet's outer plane of atoms, with 1 O at 2.10 Å and 1 Sn at 3.01 Å. One O lies 0.74 Å along the normal and 0.75 Å sideways from a site of O, with 3 Sn at 2.07 and 2.11 (×2) Å. From it, that site's other neighbours are 1 Sn at 3.07 Å. One Cl lies 1.42 Å along the normal and 0.42 Å sideways from a site of O, with 2 Sn at 2.66 and 2.77 Å. From it, that site's other neighbours are 1 Sn at 3.91 Å. A site of Sn is empty, and around it O–O is 2.90 Å, against 2.67 Å in the perfect sheet. A site of O is empty, and around it Sn–Sn is 3.11 (×2) and 3.18 Å, against 3.54 and 3.78 Å in the perfect sheet. Around a taken site of O, Sn–Sn has closed from 3.78 to 3.28 Å. Of the host's atoms, these have drawn together: Sn–Sn from 3.54 to 3.11 Å, Sn–Sn from 3.78 to 3.11 Å and Sn–Sn from 3.54 to 3.18 Å. Of the host's atoms, these have drawn apart: O–Sn from 2.22 to 2.70 Å, O–Sn from 2.22 to 3.18 Å, O–Sn from 2.22 to 3.24 Å and O–Sn from 2.22 to 3.47 Å. The sheet bends by 0.2 Å across the cell."}]}], "lowest_neutral_shapes_of_the_search": [{"method": "r²SCAN+rVV10, roughly, in the small cell", "above_the_lowest_eV": 0.0, "net_spin_μB": 1, "structure": "One Sn lies 0.71 Å outwards and 1.06 Å sideways from a site of Sn, with 1 O at 2.20 Å, 1 Cl at 2.56 Å and 2 Sn at 3.02 and 3.30 Å. From it, that site's other neighbours are 1 O at 3.94 Å. One Cl lies 0.55 Å beyond the sheet's outer plane of atoms, bridging two atoms, with 2 Sn at 2.56 and 2.87 Å. A site of O is empty, and around it O–Sn is 2.09 (×2), 2.14, 2.16 and 2.40 Å, against 2.21 Å in the perfect sheet. A site of O is empty, and around it O–Sn is 2.14, 2.17 (×2), 2.30 and 2.38 Å, against 2.21 Å in the perfect sheet."}, {"method": "r²SCAN+rVV10, roughly, in the small cell", "above_the_lowest_eV": 0.51, "net_spin_μB": 1, "structure": "One Sn lies 0.80 Å beyond the sheet's outer plane of atoms, with 1 O at 2.08 Å, 1 Cl at 2.59 Å and 3 Sn at 3.10, 3.24 and 3.32 Å. One O lies 0.84 Å along the normal and 0.59 Å sideways from a site of O, with 3 Sn at 2.08, 2.12 and 2.19 Å. From it, that site's other neighbours are 3 O at 2.64 and 3.02 (×2) Å and 1 Sn at 3.15 Å. One O lies 0.87 Å along the normal and 0.54 Å sideways from a site of O, with 3 Sn at 2.09, 2.11 and 2.14 Å. From it, that site's other neighbours are 3 O at 2.64, 2.80 and 2.95 Å and 1 Sn at 3.34 Å. One O lies 0.95 Å along the normal and 0.71 Å sideways from a site of O, with 3 Sn at 2.06, 2.10 and 2.14 Å. From it, that site's other neighbours are 4 O at 2.59, 2.65, 2.82 and 2.97 Å and 1 Sn at 3.46 Å. One Cl lies 1.01 Å along the normal and 0.78 Å sideways from a site of O, with 2 Sn at 2.59 and 2.87 Å. From it, that site's other neighbours are 2 Sn at 2.89 and 3.36 Å and 3 O at 3.03, 3.13 and 3.28 Å. A site of Sn is empty. A site of O is empty, and around it O–Sn is 2.14 and 2.16 Å, against 2.21 Å in the perfect sheet. Of the host's atoms, these have drawn apart: O–Sn from 2.21 to 2.79 Å. The sheet bends by 0.2 Å across the cell."}], "the_same_neutral_atoms_as_another_defect": {"lower_by_eV": {"HSE06": 0.43, "r²SCAN+rVV10": 0.53}, "method": "HSE06", "net_spin_μB": 1, "structure": "One Cl lies 2.45 Å along the normal and 1.04 Å sideways from a site of O, with 2 Sn at 2.68 and 2.78 Å. From it, that site's other neighbours are 2 Sn at 3.60 and 4.17 Å. A site of O is empty, and around it Sn–Sn is 3.15, 3.57, 3.62, 3.82, 3.84 and 3.87 Å, against 3.54 and 3.78 Å in the perfect sheet. The two sites are 2.67 Å apart, in one plane of atoms. Of the host's atoms, these have drawn together: Sn–Sn from 3.54 to 3.15 Å and Sn–Sn from 3.78 to 3.16 Å. The sheet bends by 0.5 Å across the cell."}, "run_times": ["r²SCAN+rVV10 single point in our DFT code (64 atoms): 26 s on 4 vCPUs (AMD EPYC).", "r²SCAN+rVV10 rough relaxations of the search, up to eight in turn, in our DFT code, 22 runs (63 atoms): 147 to 4,937 s each on 4 vCPUs (AMD EPYC 9755).", "relaxations with a learned potential, and not DFT (63 atoms): 9 s on one shared H100.", "r²SCAN+rVV10 single point in our DFT code, 7 runs (99 to 100 atoms): 32 to 160 s each on 16 vCPUs (AMD EPYC, AMD EPYC 9755, Intel Xeon 6975P-C).", "r²SCAN+rVV10 relaxation in our DFT code, 17 runs (99 atoms): 201 to 726 s each on 16 vCPUs (AMD EPYC 9755).", "HSE06 single point in our DFT code (100 atoms): 16 s on one H200.", "HSE06 relaxation in our DFT code, 22 runs (99 atoms): 18 to 68 s each on one H100.", "r²SCAN+rVV10 search for a lower electronic state in our DFT code, 6 runs (99 atoms): 275 to 402 s each on 16 vCPUs (AMD EPYC 9755).", "HSE06 search for a lower electronic state in our DFT code, 8 runs (99 atoms): 30 to 45 s each on one H100.", "screened hybrid single point in our DFT code (100 atoms): 31 s on one H200.", "screened hybrid single point with a search for a lower electronic state in our DFT code, 5 runs (99 atoms): 47 to 112 s each on one H100.", "rev-vdW-DF2 single point in our DFT code (100 atoms): 28 s on 16 vCPUs (AMD EPYC).", "rev-vdW-DF2 relaxation with a search for a lower electronic state in our DFT code, 5 runs (99 atoms): 166 to 334 s each on 16 vCPUs (AMD EPYC 9755, Intel Xeon 6975P-C).", "r²SCAN+rVV10 spin–orbit single point in our DFT code (100 atoms): 14 s on one H100.", "r²SCAN+rVV10 spin–orbit single point with a search for a lower electronic state in our DFT code, 5 runs (99 atoms): 11 to 33 s each on one H100.", "r²SCAN+rVV10 single point in our DFT code (196 atoms): 25 s on one H100.", "r²SCAN+rVV10 relaxation in our DFT code, 5 runs (195 atoms): 23 to 44 s each on one H100."]}